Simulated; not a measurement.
{"formula": "Lu2WO6", "space_group": "P2_12_12_1", "property": "point defect", "of": {"defect": "N on O's site", "site": ["O", "4a", 0.1778, 0.6381, 0.8182]}, "method": {"name": "r²SCAN supercell at one k-point, searched from several starting structures in PBEsol, relaxed in VASP, given its energies by single points in our DFT code, corrected for its size, and set against HSE06's band edges", "program": "VASP 6.6.1 for the supercells' structures, with our DFT code for their energies, our DFT code for the band edges and the permittivity, and pydefect 0.10.1 for the correction", "known_error": "Twenty-four acceptors' levels were 0.26 eV from measured ones on average, and mostly too deep; formation energies were 0.5 eV off for Schottky and Frenkel pairs, nearly all in halides, and a like calculation of neutral oxygen vacancies was 0.8 eV off. All those tests but the oxygen vacancies' had VASP's energies for the supercells, and not our DFT code's. The cells weren't relaxed again in our DFT code, which would usually change the energies only slightly. A capture's relaxation and emission peak are more sensitive to that."}, "notes": ["The remaining notes are on the crystal's structure and ground state.", "In a wide-gap oxide of Ti, V, Nb, Ta, Mo or W, the gap in r²SCAN is typically 0 to 15% below the measured edge of absorption, by our tests.", "With spin–orbit coupling a gap in r²SCAN is usually too narrow, so it needn't be nearer the real one than the gap without."], "caution": "Some of these results are doubtful; see the notes after them.", "values": {"host_band_gap_eV": 4.97, "stable_charges": null, "transition_levels": [{"charges": "+3/+2", "above_valence_band_eV": null, "below_conduction_band_eV": null}, {"charges": "+2/+1", "above_valence_band_eV": null, "below_conduction_band_eV": null}, {"charges": "+1/0", "above_valence_band_eV": null, "below_conduction_band_eV": null}, {"charges": "0/-1", "above_valence_band_eV": 2.15, "below_conduction_band_eV": 2.81}], "formation_energy_with_fermi_level_at_valence_band_top_eV": {"+3": null, "+2": null, "+1": null, "0": 2.62, "-1": 4.77}, "formation_energy_with_fermi_level_in_mid_gap_eV": 2.28, "growth_for_these_energies": {"favours_the_defect": "most", "chemical_potentials_from_elements_at_0_K_eV": {"N": -1.03, "O": -3.27}, "in_equilibrium_with": ["N₂ gas at 1000 K and 1 bar", "elemental W", "solid Lu₆WO₁₂ from the Materials Project"]}, "unpaired_electrons": {"+3": null, "+2": null, "+1": null, "0": 1, "-1": 0}, "capture_of_a_carrier": {"charge_before": 0, "captures": "electron", "zero_phonon_line_eV": 2.81, "relaxation_energy_eV": 1.54, "mean_phonon_energy_meV": 51, "huang_rhys_factor": 30.5, "classical_barrier_to_nonradiative_capture_eV": 0.26, "emission_peak_if_radiative_eV": 1.27, "emission_width_at_300_K_eV": 0.76}}, "structure": {"cell": {"a": 5.135, "b": 8.94, "c": 9.753}, "sites": [["Lu", "4a", 0.0147, 0.1038, 0.4674], ["Lu", "4a", 0.04, 0.2194, 0.8736], ["W", "4a", 0.0376, 0.4948, 0.3448], ["O", "4a", 0.09, 0.8421, 0.032], ["O", "4a", 0.1778, 0.6381, 0.8182], ["O", "4a", 0.1776, 0.9543, 0.302], ["O", "4a", 0.1975, 0.6412, 0.2345], ["O", "4a", 0.2345, 0.1155, 0.0699], ["O", "4a", 0.2468, 0.5896, 0.4955]], "relaxed_in": "r²SCAN", "starting_structure": "a calculated one from the Alexandria database"}, "ground_state": {"method": "r²SCAN", "program": "our DFT code", "energy_above_hull_meV_per_atom": 25, "magnetic_order": "none"}, "notes_on_the_results": {"notes": ["Charges from +3 to −1 were calculated, in a supercell of 72 atoms whose images lie 10.3 Å apart. There, at one mean-value k-point, away from Γ, VASP relaxed 18 defect structures with PBEsol, and then, with r²SCAN, the best at each charge that the defect held. A relaxation stops, often at its first step in the second functional, once it is predicted to gain under 4 meV more in the first or 8 meV in the second, and that gain is counted. One that runs out of steps may have up to 50 meV left. The size correction (after Kumagai and Oba) uses a static permittivity of 17.1 to 19.3 by axis. Of three sites it is on the one that is lowest at a charge of −1, by 0.13 and 0.31 eV in PBEsol. Its other charges were started only there, and on another site its levels may differ. Of the six sites that O has, only three were calculated.", "Aligned by the mean electrostatic potential, HSE06's valence-band top lies 0.78 eV below r²SCAN's, and its conduction-band bottom 0.45 eV above r²SCAN's, whose gap is 3.73 eV with the supercell's settings. These values leave out spin–orbit coupling, which narrows the ground state's gap by 0.15 eV. Unless it is said below, a deep level stays put while those edges move, so its depth changes by that edge's shift.", "The formation energies and levels are from single points in our DFT code with r²SCAN, at the same k-point, on the structures that VASP relaxed: the perfect cell's and the defect's at charges of +3, +2, +1, 0 and −1. The elements' energies are our DFT code's too, as the chemical potentials are. The structures, the spins, the orbitals that decide which states count and the relaxation that follows a capture are VASP's. So are r²SCAN's own gap and band edges above, and the energy by which the perfect crystal traps a carrier, which therefore compares only roughly with the energies here.", "At a charge of −1, it has 1 W at 1.80 Å and 2 Lu at 2.27 to 2.39 Å, where O had 1 W at 1.90 Å and 2 Lu at 2.30 to 2.33 Å. At a charge of 0, with one unpaired electron and 63% of the atoms' spin on one N, it has 1 W at 1.94 Å and 2 Lu at 2.35 to 2.39 Å, where O had 1 W at 1.90 Å and 2 Lu at 2.30 to 2.33 Å. At a charge of +1, it has 1 O at 1.53 Å, 1 W at 1.97 Å and 2 Lu at 2.36 to 2.45 Å, where O had 1 W at 1.90 Å and 2 Lu at 2.30 to 2.33 Å, and lies 0.4 Å off the site, and one O atom has moved 0.9 Å towards the defect's site. At a charge of +2, with one unpaired electron and 86% of the atoms' spin on one N and one O, it has 1 O at 1.35 Å and 1 Lu at 2.40 Å, where O had 1 W at 1.90 Å and 2 Lu at 2.30 to 2.33 Å (of which 1 Lu is now 2.56 Å away and 1 W is now 2.11 Å away), and lies 0.5 Å off the site, and one O atom has moved 1.1 Å towards the defect's site. At a charge of +3, with two unpaired electrons and 82% of the atoms' spin on one N and one O, it has 1 O at 1.26 Å, where O had 1 W at 1.90 Å and 2 Lu at 2.30 to 2.33 Å (of which 2 Lu are now 2.51 to 3.13 Å away and 1 W is now 2.21 Å away), and lies 1.0 Å off the site, and one O atom has moved 0.9 Å off its site.", "At a charge of 0 the defect can capture an electron from the conduction-band bottom, which frees 2.81 eV. The atoms then move, by 4.3 amu^½ Å in mass-weighted distance, and give 1.54 eV to phonons, so the emission peaks at 1.27 eV. Of that relaxation, 0.34 eV is the correction for the cell's size, mostly for the ions' polarisation beyond it. The motion and its forces are only those within the cell. By the forces that set off that motion, the phonons' mean energy is 51 meV, and so the Huang–Rhys factor is 31. That makes the band 0.66 eV wide at half its height in the cold, and 0.76 eV at 300 K. The two states' parabolas cross 0.26 eV up, which is the classical barrier to capture without light. Any error in HSE06's gap passes into these energies. Stiff modes rule the phonons' mean energy, so the Huang–Rhys factor is a lower bound. The electron is taken from its band's edge, though by this method it first traps itself in this crystal, by 0.68 eV, which would lower the zero-phonon line by as much. In our tests in GaN, this method's emission peaks were 0.15 to 0.9 eV too low.", "N₂ and O₂ are taken as no richer than at 1000 K and 1 bar, and all else is at 0 K. With the Fermi level near enough to the valence-band top, or less than 0.20 eV below the conduction-band bottom, its energy is below zero, so it would form until it had pushed the Fermi level back.", "The charge +1 came out stable by no more than this method's error, so it may not be stable at all. No charge more positive than +3 was calculated, though it may reach one, so a level may be missing, and the formation energy too high. Each charge's spin was chosen at a k-point that splits degenerate levels, and in PBEsol unless another came close there, so a higher one may be the true one. Only the nearest neighbours are listed, so longer bonds may be left out. In such a compound of W, HSE06's gap may be too wide as well as too narrow, and the levels' depths err with it. The edges' error also passes into the formation energies of charged states, and of those with a shallow or localised carrier.", "With two or more holes, this defect may have a lower structure than the search found, since the atoms around it can then bond or move in more ways than were tried. So the values that this is likeliest to change aren't given, and the others are for the structures that were found.", "The remaining notes are on the crystal's structure and ground state.", "The crystal lies 25 meV per atom above another structure of this formula, a measured one (COD 7712111) in space group P2/c.", "The ground state's band edges weren't searched for again with spin–orbit coupling, so its gap with that may be too wide."]}, "run_times": {"this_property": ["Our DFT code, r²SCAN single point (36 atoms, 24 k-points): 34 s on 4 vCPUs (AMD EPYC).", "Our DFT code, HSE06 single point with band energies (36 atoms, 18 k-points, bands at 3 k-points): 5.7 min on 16 vCPUs (AMD EPYC).", "Our DFT code, r²SCAN single point with band energies (36 atoms, 54 k-points, bands at 4 k-points): 16 s on 16 vCPUs (AMD EPYC).", "Our DFT code, r²SCAN DFPT Γ-point phonons, permittivity and Born charges with their ground state (36 atoms, 24 k-points, further k-points of its own for the field's response): 3.0 min on 16 vCPUs (AMD EPYC).", "pydefect, finite-size charge corrections, 21 runs: 2 to 3 s each on 4 vCPUs (AMD EPYC), summing to 47 s.", "Our DFT code, r²SCAN single point, 6 runs (72 atoms, 1 k-point): from 34 s (charged cell) to 2.5 min (spin-polarised, charged cell) on 4 vCPUs (Intel Xeon), summing to 9.8 min.", "Its runs, timed or not, include those on the perfect crystal, and any on an element, but not those behind its hull of competing phases."]}}